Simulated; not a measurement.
{"formula": "Sr2SnSe2S2", "space_group": "P2_1/m", "property": "spin–orbit splittings at the band edges", "method": {"name": "r²SCAN with spin–orbit coupling", "program": "dft", "known_error": "In our tests on 11 semiconductors with no atom heavier than tellurium, r²SCAN's split-off energies were typically 5% under the measured ones (in Carrier and Wei, arXiv:cond-mat/0403409), while its gaps are usually too narrow, and its spin splittings have had only one test against measurement (Sakano et al., arXiv:1205.3005)."}, "notes": ["The bands, and so the gap, were made self-consistent with spin–orbit coupling, with no atom moved.", "The crystal has an inversion, which with time reversal keeps every level twofold, so no band's spins are split.", "The remaining notes are on the crystal's structure and ground state.", "The gap in r²SCAN+rVV10 is typically 20 to 30% too narrow, by our tests."], "caution": "The crystal's structure or ground state is in some doubt; see the notes after the results.", "values": {"r²SCAN_gap_without_the_coupling_eV": 1.89, "r²SCAN_gap_with_the_coupling_eV": 1.87, "valence_top_at": "Γ", "conduction_bottom_at": "Γ", "valence_spin_splitting_meV": 0, "valence_spin_splitting_coefficient_α_eV_Å": 0, "conduction_spin_splitting_meV": 0, "conduction_spin_splitting_coefficient_α_eV_Å": 0}, "structure": {"cell": {"a": 7.109, "b": 6.882, "c": 8.317, "beta": 107.14}, "sites": [["Sr", "2e", 0.2206, 0.25, 0.0589], ["Sr", "2e", 0.2201, 0.25, 0.5516], ["Sn", "2e", 0.7567, 0.25, 0.1888], ["Se", "2e", 0.5773, 0.25, 0.4035], ["Se", "2e", 0.5699, 0.25, 0.8848], ["S", "4f", 0.005, 0.4923, 0.7508]], "relaxed_in": "r²SCAN+rVV10", "starting_structure": "a guess, made by putting other elements into a known structure and scaling its cell"}, "ground_state": {"method": "r²SCAN+rVV10", "program": "dft", "energy_above_hull_meV_per_atom": 40, "magnetic_order": "none"}, "notes_on_the_results": {"notes": ["Without the coupling, neither edge is a threefold level that lies clear of the other bands, so no split-off energy is given.", "The remaining notes are on the crystal's structure and ground state.", "The crystal's relaxation moved far from the starting structure."]}, "run_times": {"this_property": ["r²SCAN single point, 2 runs (14 atoms): 19 s (24 k-points) and 38 s (96 k-points) on 4 vCPUs (AMD EPYC).", "r²SCAN single point with band energies (14 atoms, 24 k-points, bands at 84 k-points): 20 s on 16 vCPUs (AMD EPYC).", "r²SCAN single point with band energies (14 atoms, 24 k-points, bands at 21 k-points): 22 s on 4 vCPUs (AMD EPYC).", "r²SCAN+SOC single point with band energies (14 atoms, 24 k-points, with a search for the band edges over many further k-points): 26 s on 16 vCPUs (AMD EPYC).", "Together these used 18 vCPU-minutes."]}}